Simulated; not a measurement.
{"formula": "Sr2NiNbO6", "space_group": "I4/m", "property": "magnetic moments under pressure", "method": {"name": "r²SCAN+U (U = 2.4 eV on Ni), from cells of slightly less and more volume with the shape and atoms relaxed, at 0 K", "program": "dft", "known_error": "In our tests of r²SCAN on three strongly magnetic metals, the net moment's fall with pressure was within 12% of the measured one in two of them, but three times too small in YFe₂, and in 29 crystals whose d ln m/d ln V was 1 or more, another meta-GGA found no magnetic order in half, and typically differed by a factor of two in the rest."}, "notes": ["The remaining notes are on the crystal's structure and ground state.", "r²SCAN+U can choose the wrong magnetic order, or give one to a crystal that really has none."], "caution": "The crystal's structure or ground state is in some doubt; see the notes after the results.", "structure": {"cell": {"a": 5.453, "c": 8.112}, "sites": [["Sr", "4d", 0, 0.5, 0.25], ["Ni", "2a", 0, 0, 0], ["Nb", "2b", 0, 0, 0.5], ["O", "4e", 0, 0, 0.2571], ["O", "8h", 0.2145, 0.2768, 0]], "relaxed_in": "r²SCAN+U (U = 2.4 eV on Ni)", "starting_structure": "a calculated one, made by putting other elements into a structure from the Materials Project or the Crystallography Open Database and relaxing it with the learned potential PET-OMat"}, "values": {"log_moment_slope_with_log_volume": 1.99, "hydrostatic_bulk_modulus_GPa": 158}, "ground_state": {"method": "r²SCAN+U", "program": "dft", "energy_above_hull_meV_per_atom": 8, "magnetic_order": "ferromagnetic", "kind_of_order_is_decided_in_this_method": false}, "notes_on_the_results": {"notes": ["With 2% less and more volume (steps of 0.02 in ln V), and the shape and atoms relaxed, in the same magnetic order, the pressure changes by +3.34 and −2.99 GPa, which is a bulk modulus of 158 GPa. Each 1% of volume changes a by 0.32% and c by 0.35%.", "The integral of the spin density's size, which is 0.16 μB per atom, changes by −3.77% when squeezed and by +4.19% when stretched, so d ln m/d ln V is 1.99. The net moment doesn't change.", "The remaining notes are on the crystal's structure and ground state.", "The magnetic order is undecided, since the lowest states are too close to rank with confidence.", "The Ni ions lie on a symmetry axis and, by a rough count from the net moment, may have their d level partly filled, and no run started from a Jahn–Teller distortion that alternates from ion to ion. So r²SCAN+U could have missed a gap that needs such a distortion, or an order of the orbitals or charges.", "The crystal comes out as a metal with its U, which suits insulators: a U favours moments, and an order of charges or orbitals that would open a gap can be missed."]}, "run_times": {"this_property": ["r²SCAN+U relaxation in a fixed cell, 7 runs (10 atoms, 9×9×9 k-mesh, spin-polarised): from 22 s (3 steps) to 34 s (4 steps) on 16 vCPUs (AMD EPYC), summing to 3.0 min."]}}